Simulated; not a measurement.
{"formula": "Y12Cu6Al", "space_group": "Im-3", "property": "plasma frequency and Fermi velocity", "method": {"name": "r²SCAN", "program": "The DFT code and BoltzTraP2 26.3.1", "known_error": "In our tests on 28 metals, its plasma frequencies missed the measured ones by 13% in the median and were mostly too high, most of all in the magnets Fe and FeSn, at 1.7 and 2.6 times the measured."}, "notes": ["BoltzTraP2 interpolated the bands from 176 irreducible k-points. The sums over the Fermi surface are at 300 K, without spin–orbit coupling. The plasma frequency is Drude's, unscreened. All electrons are taken to have one mean free path λ, which isn't calculated. Correlations that make electrons heavier are left out."], "values": {"plasma_frequency_eV": 1.58, "rms_fermi_velocity_1e5_m_per_s": 2.31, "resistivity_times_mean_free_path_1e-16_ohm_m2": 49.3}, "structure": {"cell": {"a": 9.857}, "sites": [["Y", "24g", 0, 0.1873, 0.2981], ["Cu", "12e", 0.1232, 0, 0.5], ["Al", "2a", 0, 0, 0]], "relaxed_in": "r²SCAN", "starting_structure": "a calculated one from the Alexandria database"}, "ground_state": {"method": "r²SCAN", "program": "dft", "energy_above_hull_meV_per_atom": 6, "magnetic_order": "none"}, "notes_on_the_results": {"notes": ["On their own k-mesh, these sums have 0.45 states per eV and atom at the Fermi level."]}, "run_times": {"this_property": ["r²SCAN single point with band energies, 7 runs (19 atoms, 5×5×5 k-mesh): from 12 s (bands at 18 k-points) to 86 s (bands at 320 k-points) on 16 vCPUs (Intel Xeon), summing to 4.8 min.", "BoltzTraP2, band interpolation and Boltzmann transport, 4 runs (19 atoms, 12 bands): from 3 s (18 irreducible k-points) to 3 s (176 irreducible k-points) on 4 vCPUs (AMD EPYC), summing to 12 s.", "Together these used 78 vCPU-minutes."]}}